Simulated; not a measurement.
{"formula": "C9H13CuN4S4", "space_group": "P-1", "property": "orbital make-up of the electronic states", "method": {"name": "r²SCAN+rVV10, with Löwdin's projections of the states", "program": "our DFT code", "known_error": "In our tests on 61 crystals, our DFT code and VASP agreed within 0.05 eV on a centre and 1 point on a share nine times in ten, but another choice of orbitals often changes a share by 10 to 60% of itself, and typically moves a centre by 0.1 eV, or by 0.3 for an early metal's d and 0.7 for a metal's p."}, "notes": ["Our DFT code projects the states on free atoms' orbitals, made orthogonal by Löwdin's method, and our own script averages over energy, so counts and shares are approximate.", "A shell's centre is the mean energy of the middle 80% of its filled states, over all its element's atoms, and its marks are the means around their 10% and 90% points. Its count includes its share of the bonds, so a formally empty shell has one too.", "What a shell has below the lowest energy that is counted, as in the 2s bands of N, O and F, is left out, so its count can be short.", "Energies are from the valence-band top, and states are counted down to −12 eV. A shell may have gaps between its marks, so its centre is a mean and needn't be a level. Weight in a distant band can pull a mark far out, and the centre too.", "The shares of the highest filled and the lowest empty state are means over any states that are degenerate with them. Those within 0.3 eV can differ, since a flatter band nearby can outweigh that state.", "The rest of the states lies in shells that aren't named, such as most elements' outer s, or in no orbital, as between the atoms. Most metals' empty p shells aren't projected on, so their neighbours' counts and shares take in part of that weight.", "The remaining notes are on the crystal's structure and ground state.", "r²SCAN+rVV10 puts Cu's and Ag's filled d levels too high, so such a compound's gap is typically 0.6 to 1.1 eV too narrow, and can close."], "values": {"filled_shells": {"Cu 3d": {"electrons_per_atom": 9.3, "centre_eV": -3.56, "lower_mark_eV": -5.6, "upper_mark_eV": -2.3}, "C 2p": {"electrons_per_atom": 2.7, "centre_eV": -5.54, "lower_mark_eV": -8.3, "upper_mark_eV": -2.8}, "N 2p": {"electrons_per_atom": 3.3, "centre_eV": -5.22, "lower_mark_eV": -9.5, "upper_mark_eV": -1.2}, "H 1s": {"electrons_per_atom": 0.6, "centre_eV": -5.62, "lower_mark_eV": -8.1, "upper_mark_eV": -3.6}, "S 3p": {"electrons_per_atom": 4.0, "centre_eV": -3.2, "lower_mark_eV": -7.1, "upper_mark_eV": -0.9}}, "shares_within_0.3_eV_of_the_valence_band_top_percent": {"S 3p": 35, "N 2p": 30, "C 2p": 22, "Cu 3d": 6, "H 1s": 2, "the rest": 5}, "shares_within_0.3_eV_of_the_conduction_band_bottom_percent": {"S 3p": 35, "N 2p": 25, "Cu 3d": 22, "C 2p": 10, "the rest": 8}, "shares_of_the_highest_filled_state_percent": {"S 3p": 35, "N 2p": 27, "C 2p": 25, "Cu 3d": 6, "H 1s": 2, "the rest": 5}, "shares_of_the_lowest_empty_state_percent": {"S 3p": 32, "N 2p": 27, "Cu 3d": 21, "C 2p": 10, "the rest": 9}}, "structure": {"cell": {"a": 7.427, "b": 8.756, "c": 11.324, "alpha": 107.57, "beta": 106.06, "gamma": 90.82}, "sites": [["Cu", "2i", 0.1033, 0.1693, 0.3469], ["C", "2i", 0.0528, 0.1599, 0.7815], ["C", "2i", 0.0602, 0.8012, 0.3244], ["C", "2i", 0.1319, 0.8446, 0.904], ["C", "2i", 0.1749, 0.2923, 0.8946], ["C", "2i", 0.1906, 0.8997, 0.437], ["C", "2i", 0.2876, 0.8285, 0.5391], ["C", "2i", 0.3584, 0.297, 0.6027], ["C", "2i", 0.4002, 0.9662, 0.143], ["C", "2i", 0.4779, 0.6122, 0.7587], ["N", "2i", 0.0563, 0.008, 0.7835], ["N", "2i", 0.1552, 0.9888, 0.8987], ["N", "2i", 0.2338, 0.0569, 0.4572], ["N", "2i", 0.3444, 0.1416, 0.5783], ["H", "2i", 0.0448, 0.6754, 0.3173], ["H", "2i", 0.1362, 0.2996, 0.9823], ["H", "2i", 0.1607, 0.4071, 0.8759], ["H", "2i", 0.2518, 0.6988, 0.505], ["H", "2i", 0.2467, 0.881, 0.6273], ["H", "2i", 0.3224, 0.2684, 0.9126], ["H", "2i", 0.3075, 0.0592, 0.1652], ["H", "2i", 0.3298, 0.6205, 0.754], ["H", "2i", 0.4398, 0.8571, 0.5657], ["H", "2i", 0.4337, 0.3153, 0.1457], ["H", "2i", 0.5119, 0.6531, 0.6849], ["H", "2i", 0.504, 0.0059, 0.1039], ["H", "2i", 0.4717, 0.9359, 0.2299], ["S", "2i", 0.0351, 0.3071, 0.2136], ["S", "2i", 0.213, 0.3909, 0.504], ["S", "2i", 0.2616, 0.783, 0.0318], ["S", "2i", 0.4654, 0.5911, 0.2584]], "relaxed_in": "r²SCAN+rVV10", "starting_structure": "a measured one from the Crystallography Open Database"}, "ground_state": {"method": "r²SCAN+rVV10", "program": "our DFT code", "energy_above_hull_meV_per_atom": 241, "magnetic_order": "none"}, "run_times": {"this_property": ["Our DFT code, r²SCAN+rVV10 single point with density of states (62 atoms, 48 k-points, 336-point k-mesh for the density of states): 2.2 min on 16 vCPUs (AMD EPYC)."]}}